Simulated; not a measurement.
{"formula": "FeCl2F2", "space_group": "Cmmm", "property": "electric field gradients and quadrupole couplings", "method": {"name": "r²SCAN+U+rVV10 (U = 2.5 eV on Fe)", "program": "dft", "known_error": "In our tests on 74 crystals, none a known magnet or with a U, 83 quadrupole couplings lay typically 10% from the measured ones, but small ones can be far off, and in four salts with nearly degenerate d orbitals Fe's Mössbauer splittings were mostly 1.6 to 3 times too large."}, "notes": ["The gradients are for atoms at rest. Vzz is the tensor's principal value of largest size. A coupling is the size of eQVzz/h, for the isotope's tabulated quadrupole moment Q (Stone, IAEA, INDC(NDS)-0833, 2021).", "The remaining notes are on the crystal's structure and ground state.", "In our tests on five chlorides and bromides, the gap in r²SCAN with a U was up to 1.5 eV too narrow. We have tested no fluoride, whose gap may be several eV too narrow.", "r²SCAN+U+rVV10 can choose the wrong magnetic order, or give one to a crystal that really has none."], "caution": "Some of these results are doubtful; see the notes after them.", "values": {"sites": {"Fe": {"Vzz_1e21_V_per_m2": -2.71, "asymmetry": 0.26}, "Cl": {"Vzz_1e21_V_per_m2": 23.0, "asymmetry": 0.81, "Vzz_axis": "along c", "isotope": "35Cl", "quadrupole_coupling_size_MHz": 45.5, "highest_NQR_line_MHz": 25.1}, "F": {"Vzz_1e21_V_per_m2": -7.59, "asymmetry": 0.39}}}, "structure": {"cell": {"a": 7.464, "b": 8.353, "c": 2.907}, "sites": [["Fe", "2a", 0, 0, 0], ["Cl", "4i", 0, 0.2872, 0], ["F", "4h", 0.171, 0, 0.5]], "relaxed_in": "r²SCAN+U+rVV10 (U = 2.5 eV on Fe)", "starting_structure": "a calculated one, made by putting other elements into a structure from the Materials Project or the Crystallography Open Database and relaxing it with the learned potential PET-OMat"}, "ground_state": {"method": "r²SCAN+U+rVV10", "program": "dft", "energy_above_hull_meV_per_atom": 196, "magnetic_order": "antiferromagnetic"}, "notes_on_the_results": {"notes": ["By Löwdin's projections, Cl's p orbital along the axis of Vzz holds 1.49 electrons, and the two across it 1.88 each on average. These counts move charge from anions to cations, so they compare only between sites with like neighbours, and to about 0.03 electron. In our tests such counts followed large changes of a gradient, but not always those of about 10%.", "The gradients are those of the magnetic state, whose order, uneven filling of the orbitals or slight distortion can give a site a gradient or an asymmetry that the structure's symmetry forbids. Where it makes a site's atoms differ, the largest is given. Vzz runs from −7.59 to −6.58 at F. An NQR line leaves out the hyperfine field of that order, which would split it.", "Where the asymmetry is near 1, Vzz's sign and axis say little.", "The remaining notes are on the crystal's structure and ground state.", "In its magnetic order, a distortion shifts atoms by up to 0.09 Å, which is averaged out in the structure that is given."]}, "run_times": {"this_property": ["r²SCAN+U+rVV10 single point with electric field gradients (20 atoms, 120 k-points, spin-polarised): 80 s on 16 vCPUs (Intel Xeon).", "r²SCAN+U+rVV10 single point (20 atoms, 120 k-points, spin-polarised): 85 s on 16 vCPUs (Intel Xeon).", "Together these used 44 vCPU-minutes."]}}